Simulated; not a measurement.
{"formula": "CsSnSbF6", "space_group": "P3", "property": "band gap", "method": {"name": "HSE06, without phonons or spin–orbit coupling, but for the values that name the coupling", "program": "dft"}, "notes": ["HSE06's band edges were sought on its k-mesh, at points where the ground state's bands lie at or near their edges, and where its own levels pointed to a narrower gap. So a place that symmetry doesn't fix is usually taken from those bands, and is only rough.", "The change that spin–orbit coupling makes to the gap is from HSE06 made self-consistent with it.", "Coordinates of k are in the reciprocal axes of the conventional cell."], "values": {"band_gap_eV": 5.32, "gap_type": "indirect", "valence_top_at": "A", "conduction_bottom_at": "K", "least_direct_gap_eV": 5.88, "least_direct_gap_at": "near k = (0.67, −0.33, 0.01)", "band_gap_with_spin_orbit_eV": 5.26, "least_direct_gap_with_spin_orbit_eV": 5.82}, "structure": {"cell": {"a": 6.679, "c": 4.792}, "sites": [["Cs", "1a", 0, 0, 0], ["Sn", "1b", "1/3", "2/3", 0.4701], ["Sb", "1c", "2/3", "1/3", 0.6379], ["F", "3d", 0.0747, 0.4389, 0.7385], ["F", "3d", 0.408, 0.2702, 0.3865]], "relaxed_in": "r²SCAN", "starting_structure": "a calculated one from the Alexandria database"}, "ground_state": {"method": "r²SCAN", "program": "dft", "energy_above_hull_meV_per_atom": 29, "band_gap_eV": 4.62, "band_gap_with_spin_orbit_eV": 4.57, "magnetic_order": "none"}, "notes_on_the_results": {"on_the_method": {"known_error": "In our tests on ten ionic halides to which it gave 4 to 6 eV, HSE06 was 1.1 to 2.6 eV narrower than the measured band gap."}}, "run_times": {"this_property": ["HSE06 single point with band energies, 2 runs (9 atoms): 15 s (24 k-points, bands at 2 k-points) and 23 s (36 k-points, bands at 4 k-points) on 16 vCPUs (Intel Xeon).", "HSE06+SOC single point with band energies (9 atoms, 24 k-points, bands at 2 k-points): 2.6 min on 16 vCPUs (Intel Xeon).", "Together these used 51 vCPU-minutes."]}}